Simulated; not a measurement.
{"formula": "CuFeSe2", "space_group": "P-42m", "property": "a calculation that gave no result", "of": "a magnetic insulator's quasiparticle gap, and each spin's band edges", "method": {"name": "spin-polarised G₀W₀, starting from the crystal as relaxed in r²SCAN", "program": "VASP 6.6.1", "settings": {"start": "r²SCAN+U"}, "in_general": "One step of many-body perturbation theory corrects each spin's band edges, in the ground state's magnetic order. Multiplets and phonons are left out, as is spin–orbit coupling unless named. Against 15 magnets' measured, mostly optical gaps, G₀W₀ from r²SCAN missed by 0.35 eV on average. From HSE06 it was near for Mn²⁺, and otherwise 0.8–1.8 eV too wide. In one more, nearly gapless in r²SCAN, both were far too narrow. VASP calculates every self-energy. Our own scripts extrapolate its results in mesh and basis, carry the basis's effect from state to state by a fit, interpolate between k-points, and add spin–orbit shifts from r²SCAN+U, or else PBEsol+U.", "caveats": ["X-rays barely tell Cu from Fe. Here Fe is on two sites in equal numbers, as Mössbauer spectra show. The structure was published in P-42c, but lies within 0.1 Å of one in P-42m with half the cell."]}, "notes": ["Its times may leave out other runs that it had begun."], "structure": {"cell": {"a": 5.54, "c": 5.595}, "sites": [["Cu", "2e", 0.5, 0, 0], ["Fe", "1a", 0, 0, 0], ["Fe", "1c", 0, 0, 0.5], ["Se", "4n", 0.2474, 0.2474, 0.2536]], "relaxed_in": "r²SCAN", "starting_structure": "a guess, made by exchanging Cu and Fe in an entry of the Crystallography Open Database"}, "notes_on_the_results": {"notes": ["In so large a cell the basis's effect is found with parallel spins, and with those r²SCAN+U left no gap."]}, "run_times": {"this_calculation": ["VASP, ground state for G₀W₀, unfinished, 2 runs (8 atoms, 2 k-points): 82 s to 5.8 min each on 16 vCPUs."]}}